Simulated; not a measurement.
{"formula": "Sc3Cu4Sn2", "space_group": "P-62m", "property": "Mössbauer parameters", "of": {"nucleus": "119Sn"}, "method": {"name": "r²SCAN", "program": "dft", "known_error": "In our tests its isomer shifts missed 27 measured ones by 0.12 mm/s on average, and its splittings were typically a quarter off, and too large for tin(II)."}, "notes": ["The parameters are for atoms at rest. Velocities are for the γ ray of 23.87 keV. The splitting has the sign of eQVzz, for the excited level's tabulated quadrupole moment Q of −132 mb (Stone, IAEA, INDC(NDS)-0833, 2021).", "The isomer shift is against CaSnO₃ or SnO₂, from the density at the nucleus by a straight line that is fitted to the measured shifts of 27 sites. How well it ranks similar crystals hasn't been tested.", "Spin–orbit coupling is left out, which can move the gradients at and beside Sn. In our tests it moved some heavy elements' by next to nothing, and Bi's in Bi₂Se₃ by over half."], "structure": {"cell": {"a": 6.666, "c": 4.164}, "sites": [["Sc", "3f", 0.394, 0, 0], ["Cu", "1a", 0, 0, 0], ["Cu", "3g", 0.7789, 0, 0.5], ["Sn", "2d", "1/3", "2/3", 0.5]], "relaxed_in": "r²SCAN", "starting_structure": "a calculated one from the Open Quantum Materials Database"}, "values": {"sites": {"Sn": {"isomer_shift_mm_per_s": 1.79, "quadrupole_splitting_mm_per_s": 1.11, "Vzz_1e21_V_per_m2": -13.4, "asymmetry": 0, "Vzz_axis": "along c"}}}, "ground_state": {"method": "r²SCAN", "program": "dft", "energy_above_hull_meV_per_atom": 101, "magnetic_order": "none"}, "notes_on_the_results": {"notes": ["By Löwdin's projections, Sn's valence shell holds 1.44 s and 3.55 p electrons, of which the p orbital along the axis of Vzz holds 1.25 electrons, and the two across it 1.15 each on average. These counts move charge from anions to cations, so they compare only between sites with like neighbours, and to about 0.03 electron. In our tests an imbalance of under 0.2 electron followed the gradient poorly. In a few test crystals an s electron was worth about +3.6 mm/s of shift, and a p electron −0.4."]}, "run_times": {"this_property": ["r²SCAN single point with electric field gradients (9 atoms, 2,940 k-points): 23 s on 16 vCPUs (AMD EPYC).", "r²SCAN single point with electric field gradients (9 atoms, 1,500 k-points): 84 s on 4 vCPUs (Intel Xeon).", "r²SCAN single point (9 atoms, 768 k-points): 75 s on 4 vCPUs (Intel Xeon).", "Together these used 17 vCPU-minutes."]}}